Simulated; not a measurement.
{"material": "amorphous SiO₂/largely crystalline HfO₂ with an oxide layer of 75% Ge and 25% Sc", "family": "dipole layers between amorphous silica and largely crystalline hafnia", "design": {"dopant": "Ge", "codopant": "Sc", "share": 25}, "added_cations_1e14_per_cm2": {"Ge": 5.44, "Sc": 1.81}, "method": "Learned potentials made this structure. NEP89 quenched the two films, and PET-MAD relaxed them, and then, with every mass set to 25 u, melted the middle of the stack at 5000 K, held it at 3200 K for 4.5 ps, cooled it to 1400 K in 9 ps and then to 100 K, and relaxed it. r²SCAN at 500 eV (PAW, Γ point, dipole correction) then relaxed it for up to 12 steps, towards 0.12 eV/Å. Atoms tagged 0 stayed where the potentials put them, and those tagged 2 moved as one body. The undoped stacks' and crystalline oxides' values were calculated beforehand in the DFT code, with the same PAW files. A threshold shift is the vacuum step of a blank, which is the same stack with a layer of HfO₂, less this stack's.", "check_against_measurements": "This method missed its check: for six elements, differences between mean shifts were 0.32 V off, where 0.25 was allowed and predicting no change gives 0.44. That supports a large change's direction, and not its size. The other quantities are unchecked. No measured shift was compared for Ge. Measured with Sc alone, in other stacks: −0.05 V for a whole film of its oxide, with fixed charge taken out (Adachi et al., ECS Transactions 11(4), 157, 2007).", "limits": "There is no silicon channel, gate metal or fixed charge, and the layer was put at the interface by hand. The potentials have no explicit long-range electrostatics. PET-MAD's energies favour large dipoles more than r²SCAN's do, so it probably exaggerates differences between layers. The slab's free faces can set its gap. The melt's height is fixed by an assumed volume for each oxide, which the added thickness mostly repeats.", "note": "This is one small glass. Its step scatters from glass to glass by 0.6 to 1.2 V, depending on the layer, so only the mean of many is a prediction. A state's shares are as the DFT code divides it among the atoms, and another division would give other shares.", "zero_of_the_shifts": "The blank only adds HfO₂ to HfO₂, which should shift nothing, yet its vacuum step lies 0.26 ± 0.05 V from that of the stack with no layer, for an unknown cause. So the zero of these shifts is unsure by about that much, and those from the blank were mostly more negative than the measured ones. This layer's mean shift is negative from the blank and positive from the stack with no layer, so the calculation doesn't show which way it moves a threshold.", "threshold_shift_of_all_cells_V": {"mean": -0.176, "standard_error": 0.079, "cells": 125, "mean_from_the_stack_with_no_layer": 0.093}, "r2SCAN": {"vacuum_step_hafnia_less_silica_eV": 0.727, "slab_gap_eV": 1.802, "highest_filled_state_shares": {"O": 0.96, "Si": 0.0, "Hf": 0.04, "Sc": 0.0, "Ge": 0.0}, "lowest_empty_state_shares": {"O": 0.46, "Si": 0.54, "Hf": 0.0, "Sc": 0.0, "Ge": 0.0}, "threshold_shift_V": -2.079, "largest_force_left_eV_per_angstrom": 0.089, "dopants": {"Ge": {"effective_coordination_number": 4.07, "oxygen_bond_angstrom": 1.768, "share_of_its_oxygens_on_Si": 0.21, "share_of_its_oxygens_on_Hf": 0.75}, "Sc": {"effective_coordination_number": 5.53, "oxygen_bond_angstrom": 2.127, "share_of_its_oxygens_on_Si": 0.2, "share_of_its_oxygens_on_Hf": 0.9}}, "Si_O_Si_bridges": 44, "oxygens_on_one_Si": 8, "O_O_bonds": 0}, "structure_from_the_learned_potentials": {"cell_angstrom": [10.5, 10.5, 29.0], "elements": "O O O O Si O O Si O Si O Si O O O O O Si Si O O Si Si Si O Si O O O Si O O O Si Si O O O Si O Si O O Si O Si O O Si O O O O O Si O O O O O O Si O Si Si O O O Si O O Si O O Hf O O O O O Hf O Hf Hf O O O Hf Hf O Hf Hf O O Hf Hf O O O O O O O O O Hf O O Hf Hf O O O O O O O Hf O O O Hf Hf Hf O Hf Hf O O O Hf O O O Hf O O O Hf O Hf O Hf O Sc O O O Ge O Sc O O O Ge O O O Ge Ge O O Ge O Ge O O", "tags": "11101010110011101010101001111111010100000111000000000001100111001111000111221212221211212222211111112212122121221211212111211122221221122111212211111111111111111111111", "positions_angstrom": [[2.322, 5.767, 11.422], [8.3, 8.326, 9.885], [6.996, 2.711, 16.048], [5.884, 2.443, 5.592], [2.29, 1.531, 12.032], [0.564, 1.267, 5.508], [6.629, 1.51, 11.893], [8.22, 1.629, 8.393], [8.319, 5.844, 9.429], [3.712, 5.437, 10.702], [4.979, 0.571, 7.358], [3.121, 4.092, 7.775], [5.667, 9.543, 11.753], [0.34, 9.229, 9.762], [0.544, 5.641, 13.051], [8.508, 2.124, 5.353], [9.319, 9.867, 11.871], [9.2, 8.319, 5.97], [1.393, 8.155, 9.109], [8.0, 7.351, 5.364], [5.266, 0.852, 9.865], [5.835, 0.018, 8.611], [9.653, 8.72, 10.783], [1.862, 1.843, 8.87], [3.276, 1.653, 5.724], [4.318, 7.896, 9.119], [8.516, 1.828, 9.941], [3.382, 4.755, 9.242], [10.067, 4.932, 10.956], [0.679, 6.115, 11.295], [7.743, 3.829, 11.307], [0.977, 6.704, 9.647], [7.012, 6.582, 7.641], [8.463, 5.242, 10.927], [3.934, 6.487, 6.262], [2.926, 8.596, 9.551], [9.583, 1.3, 7.589], [5.411, 6.386, 5.568], [4.66, 1.943, 6.542], [0.157, 7.94, 5.32], [6.974, 6.236, 6.04], [1.128, 0.534, 12.502], [3.826, 1.01, 12.033], [8.013, 2.242, 11.453], [1.915, 0.639, 7.778], [9.534, 1.0, 5.986], [1.792, 3.168, 7.907], [2.84, 7.321, 5.403], [8.152, 7.243, 8.601], [7.395, 0.229, 8.204], [2.162, 9.77, 5.517], [4.149, 7.168, 7.704], [7.429, 4.682, 5.721], [3.195, 5.057, 6.487], [1.643, 8.293, 5.9], [8.293, 9.609, 16.453], [4.679, 6.779, 10.307], [9.048, 9.944, 5.719], [7.467, 2.858, 7.634], [10.236, 7.468, 11.653], [4.591, 4.533, 11.749], [5.342, 0.592, 11.49], [4.41, 3.12, 7.632], [1.981, 0.748, 6.133], [4.666, 4.232, 13.384], [1.962, 1.706, 10.37], [5.539, 8.942, 8.895], [4.234, 1.861, 16.244], [7.337, 3.072, 6.026], [9.196, 7.953, 7.573], [1.437, 8.235, 7.497], [10.016, 0.46, 12.892], [8.087, 4.822, 17.605], [7.292, 3.418, 19.973], [2.216, 0.586, 23.252], [0.463, 6.985, 23.676], [3.198, 4.717, 14.037], [2.219, 9.833, 21.667], [0.821, 0.55, 18.901], [5.716, 9.84, 21.664], [9.215, 0.588, 23.25], [5.716, 7.313, 21.865], [7.64, 2.475, 18.25], [5.716, 0.59, 23.248], [5.825, 8.981, 17.859], [0.429, 8.906, 16.861], [5.716, 2.063, 21.858], [9.734, 4.428, 16.195], [7.467, 8.427, 22.148], [7.466, 4.545, 23.621], [5.715, 5.84, 23.252], [0.467, 3.173, 22.15], [3.967, 4.544, 23.624], [10.153, 6.269, 16.479], [5.668, 10.018, 19.541], [2.241, 4.671, 19.503], [6.066, 0.201, 14.862], [3.911, 5.862, 19.322], [4.315, 7.347, 13.1], [2.019, 3.005, 12.561], [0.466, 4.543, 23.621], [9.216, 7.308, 21.855], [8.565, 0.851, 18.925], [7.469, 6.987, 23.674], [6.006, 1.249, 18.553], [7.467, 3.177, 22.147], [2.216, 7.306, 21.861], [6.399, 6.5, 18.922], [3.965, 8.425, 22.151], [9.22, 9.54, 19.422], [7.466, 9.795, 23.622], [0.464, 9.792, 23.618], [7.173, 6.949, 16.367], [2.216, 2.056, 21.86], [3.998, 3.394, 19.995], [4.115, 8.626, 19.974], [3.964, 6.986, 23.68], [5.661, 4.75, 19.616], [9.217, 2.059, 21.86], [0.507, 8.719, 20.061], [2.181, 3.03, 18.086], [6.497, 8.968, 15.772], [3.965, 3.176, 22.149], [6.018, 7.692, 12.35], [9.822, 8.072, 14.392], [2.242, 9.58, 19.454], [2.215, 5.836, 23.253], [5.715, 4.591, 21.666], [3.965, 1.736, 23.676], [3.967, 9.794, 23.625], [3.874, 6.638, 14.955], [7.465, 1.737, 23.673], [9.213, 9.836, 21.664], [0.599, 3.328, 20.015], [4.166, 2.209, 18.172], [9.217, 4.586, 21.663], [0.466, 1.734, 23.679], [1.296, 5.948, 18.401], [4.493, 7.398, 17.964], [7.742, 6.307, 11.973], [9.216, 5.839, 23.247], [4.574, 8.234, 15.901], [0.467, 8.422, 22.147], [2.218, 4.585, 21.668], [8.811, 6.599, 13.832], [8.374, 4.908, 14.857], [7.393, 9.036, 20.086], [9.792, 2.79, 17.569], [1.106, 7.204, 17.082], [5.119, 2.745, 13.789], [6.489, 4.873, 16.076], [5.638, 3.699, 17.924], [7.03, 8.017, 13.973], [4.672, 5.81, 16.652], [0.617, 2.249, 18.618], [9.22, 1.842, 12.47], [5.593, 5.274, 14.205], [0.69, 3.677, 15.039], [9.77, 9.305, 15.58], [5.665, 1.827, 15.247], [9.943, 0.23, 14.479], [2.564, 8.175, 18.002], [1.492, 4.304, 13.669], [3.673, 0.518, 19.16], [7.91, 6.62, 17.933], [2.092, 6.799, 15.677], [9.064, 7.665, 18.595]]}, "structure_after_r2SCAN": {"cell_angstrom": [10.5, 10.5, 29.0], "elements": "O O O O Si O O Si O Si O Si O O O O O Si Si O O Si Si Si O Si O O O Si O O O Si Si O O O Si O Si O O Si O Si O O Si O O O O O Si O O O O O O Si O Si Si O O O Si O O Si O O Hf O O O O O Hf O Hf Hf O O O Hf Hf O Hf Hf O O Hf Hf O O O O O O O O O Hf O O Hf Hf O O O O O O O Hf O O O Hf Hf Hf O Hf Hf O O O Hf O O O Hf O O O Hf O Hf O Hf O Sc O O O Ge O Sc O O O Ge O O O Ge Ge O O Ge O Ge O O", "tags": "11101010110011101010101001111111010100000111000000000001100111001111000111221212221211212222211111112212122121221211212111211122221221122111212211111111111111111111111", "positions_angstrom": [[2.404, 5.86, 11.337], [8.325, 8.362, 9.87], [7.116, 2.894, 15.963], [5.884, 2.443, 5.592], [2.404, 1.63, 12.021], [0.564, 1.267, 5.508], [6.707, 1.587, 11.85], [8.22, 1.629, 8.393], [8.318, 5.88, 9.468], [3.773, 5.497, 10.634], [4.979, 0.571, 7.358], [3.121, 4.092, 7.775], [5.732, 9.626, 11.637], [0.356, 9.303, 9.686], [0.751, 5.785, 13.024], [8.508, 2.124, 5.353], [9.382, 10.013, 11.774], [9.2, 8.319, 5.97], [1.406, 8.194, 9.105], [8.0, 7.351, 5.364], [5.296, 0.914, 9.832], [5.835, 0.018, 8.611], [9.692, 8.801, 10.746], [1.862, 1.843, 8.87], [3.276, 1.653, 5.724], [4.325, 7.93, 9.093], [8.539, 1.916, 9.913], [3.416, 4.781, 9.207], [10.103, 5.049, 11.014], [0.745, 6.218, 11.323], [7.774, 3.937, 11.32], [0.992, 6.744, 9.623], [7.012, 6.582, 7.641], [8.509, 5.357, 11.004], [3.934, 6.487, 6.262], [2.946, 8.637, 9.532], [9.583, 1.3, 7.589], [5.411, 6.386, 5.568], [4.66, 1.943, 6.542], [0.157, 7.94, 5.32], [6.974, 6.236, 6.04], [1.214, 0.632, 12.408], [3.936, 1.104, 12.064], [8.067, 2.358, 11.423], [1.915, 0.639, 7.778], [9.534, 1.0, 5.986], [1.792, 3.168, 7.907], [2.84, 7.321, 5.403], [8.152, 7.243, 8.601], [7.395, 0.229, 8.204], [2.162, 9.77, 5.517], [4.149, 7.168, 7.704], [7.429, 4.682, 5.721], [3.195, 5.057, 6.487], [1.643, 8.293, 5.9], [8.343, 9.866, 16.32], [4.751, 6.82, 10.237], [9.048, 9.944, 5.719], [7.467, 2.858, 7.634], [10.345, 7.604, 11.614], [4.696, 4.624, 11.65], [5.417, 0.681, 11.46], [4.41, 3.12, 7.632], [1.981, 0.748, 6.133], [4.834, 4.456, 13.286], [2.138, 1.796, 10.351], [5.558, 8.948, 8.861], [4.336, 2.103, 16.093], [7.337, 3.072, 6.026], [9.196, 7.953, 7.573], [1.437, 8.235, 7.497], [10.101, 0.601, 12.782], [8.195, 5.073, 17.432], [7.37, 3.757, 19.782], [2.306, 0.952, 23.052], [0.554, 7.351, 23.476], [3.372, 4.88, 13.971], [2.31, 10.199, 21.468], [0.965, 0.869, 18.671], [5.807, 10.206, 21.465], [9.305, 0.953, 23.05], [5.807, 7.679, 21.665], [7.749, 2.752, 18.105], [5.806, 0.956, 23.049], [5.893, 9.273, 17.662], [0.502, 9.166, 16.67], [5.806, 2.429, 21.659], [9.854, 4.65, 16.033], [7.558, 8.793, 21.948], [7.557, 4.911, 23.422], [5.806, 6.206, 23.053], [0.558, 3.538, 21.95], [4.058, 4.91, 23.425], [10.178, 6.544, 16.228], [5.75, 10.318, 19.36], [2.329, 4.993, 19.317], [6.143, 0.448, 14.673], [3.994, 6.185, 19.126], [4.303, 7.501, 12.904], [2.145, 3.103, 12.542], [0.557, 4.908, 23.422], [9.307, 7.674, 21.656], [8.692, 1.151, 18.766], [7.56, 7.353, 23.475], [6.107, 1.56, 18.411], [7.557, 3.543, 21.948], [2.307, 7.672, 21.662], [6.499, 6.784, 18.63], [4.055, 8.791, 21.952], [9.292, 9.824, 19.231], [7.557, 10.161, 23.423], [0.555, 10.158, 23.419], [7.384, 7.183, 16.068], [2.307, 2.422, 21.661], [4.096, 3.733, 19.79], [4.204, 8.939, 19.765], [4.054, 7.351, 23.48], [5.757, 5.074, 19.425], [9.308, 2.425, 21.661], [0.589, 9.053, 19.859], [2.298, 3.353, 17.891], [6.531, 9.261, 15.64], [4.056, 3.542, 21.95], [6.043, 7.776, 12.223], [9.762, 8.344, 14.214], [2.32, 9.898, 19.258], [2.306, 6.202, 23.054], [5.806, 4.957, 21.467], [4.056, 2.102, 23.476], [4.058, 10.16, 23.425], [3.93, 6.891, 14.796], [7.556, 2.103, 23.474], [9.304, 10.202, 21.465], [0.702, 3.648, 19.814], [4.26, 2.508, 18.015], [9.308, 4.951, 21.464], [0.556, 2.1, 23.48], [1.328, 6.212, 18.186], [4.53, 7.707, 17.792], [7.793, 6.442, 12.017], [9.306, 6.204, 23.048], [4.623, 8.501, 15.718], [0.558, 8.788, 21.947], [2.309, 4.95, 21.469], [8.538, 6.896, 14.116], [8.428, 4.974, 14.749], [7.474, 9.326, 19.871], [9.897, 3.067, 17.406], [1.15, 7.47, 16.89], [5.339, 3.0, 13.695], [6.552, 5.054, 15.972], [5.723, 4.009, 17.726], [6.95, 8.283, 13.849], [4.782, 6.098, 16.47], [0.745, 2.562, 18.427], [9.322, 1.991, 12.38], [5.748, 5.57, 14.024], [0.883, 3.86, 15.015], [9.812, 9.549, 15.432], [5.787, 2.057, 15.141], [10.039, 0.469, 14.38], [2.616, 8.459, 17.818], [1.668, 4.442, 13.62], [3.78, 0.821, 18.976], [8.048, 6.87, 17.707], [2.155, 7.046, 15.507], [9.172, 7.934, 18.382]]}, "run_times": ["melt and quench of 2 cells with the learned potential PET-MAD, 64 runs (167 atoms): 2,068 to 11,118 s each on 4 vCPUs (AMD EPYC, Intel Xeon).", "r²SCAN relaxation, 128 runs (167 atoms): 99 to 1,210 s each on 16 vCPUs (AMD EPYC, Intel Xeon).", "HSE06 single point, 4 runs (167 atoms): 429 to 736 s each on 16 vCPUs (AMD EPYC)."]}